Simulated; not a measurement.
{"formula": "Ca3AgGa3", "space_group": "C2/m", "property": "plasma frequency and Fermi velocity", "method": {"name": "r²SCAN", "program": "The DFT code and BoltzTraP2 26.3.1", "known_error": "In our tests on 28 metals, its plasma frequencies missed the measured ones by 13% in the median and were mostly too high, most of all in the magnets Fe and FeSn, at 1.7 and 2.6 times the measured."}, "notes": ["BoltzTraP2 interpolated the bands from 1256 irreducible k-points. The sums over the Fermi surface are at 300 K, without spin–orbit coupling. The plasma frequency is Drude's, unscreened. All electrons are taken to have one mean free path λ, which isn't calculated. Correlations that make electrons heavier are left out."], "values": {"plasma_frequency_eV": 3.08, "rms_fermi_velocity_1e5_m_per_s": 3.56, "resistivity_times_mean_free_path_1e-16_ohm_m2": 20.0, "lowest_plasma_frequency_eV": 2.34, "highest_plasma_frequency_eV": 3.59, "resistivity_times_mean_free_path_along_best_axis_1e-16_ohm_m2": 15.1, "resistivity_times_mean_free_path_along_worst_axis_1e-16_ohm_m2": 31.8}, "structure": {"cell": {"a": 10.858, "b": 4.555, "c": 14.811, "beta": 110.77}, "sites": [["Ca", "4i", 0.0353, 0, 0.3806], ["Ca", "4i", 0.1069, 0, 0.925], ["Ca", "4i", 0.247, 0, 0.2283], ["Ag", "4i", 0.2529, 0, 0.6016], ["Ga", "4i", 0.3726, 0, 0.4583], ["Ga", "4i", 0.3998, 0, 0.9223], ["Ga", "4i", 0.4573, 0, 0.7699]], "relaxed_in": "r²SCAN", "starting_structure": "a calculated one from the Alexandria database"}, "ground_state": {"method": "r²SCAN", "program": "dft", "energy_above_hull_meV_per_atom": 29, "magnetic_order": "none"}, "notes_on_the_results": {"notes": ["The plasma frequency is 3.59 eV along b, 3.17 along [101] and 2.34 at 20° from [10−1], with a root mean square of 3.08. On their own k-mesh, these sums have 0.70 states per eV and atom at the Fermi level.", "The resistivity times λ is 15.1 × 10⁻¹⁶ Ω m² along b, 19.0 at 18° from the normal to the ab plane and 31.8 at 18° from a, with a harmonic mean of 20.0."]}, "run_times": {"this_property": ["r²SCAN single point with band energies, 7 runs (14 atoms, 144 k-points): from 18 s (bands at 69 k-points) to 80 s (bands at 1,256 k-points) on 16 vCPUs (AMD EPYC), summing to 5.6 min.", "BoltzTraP2, band interpolation and Boltzmann transport, 4 runs (14 atoms, 10 bands): from 2 s (69 irreducible k-points) to 8 s (1,256 irreducible k-points) on 4 vCPUs (Intel Xeon), summing to 17 s.", "Together these used 90 vCPU-minutes."]}}